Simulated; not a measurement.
{"formula": "NbFeSb", "space_group": "F-43m", "property": "point defect", "of": {"defect": "interstitial H"}, "method": {"name": "HSE06 supercell at one k-point, with the atoms held where r²SCAN left them after a search in PBEsol, and corrected for its size", "program": "VASP 6.6.1, with our DFT code for the band gap and the permittivities, and pydefect 0.10.1 for the correction", "known_error": "Hydrogen's levels were 0.09 eV from measured ones on average in eight semiconductors."}, "notes": ["Charges from +1 to −1 were calculated, in a supercell of 48 atoms whose images lie 10.3 Å apart. There, at one mean-value k-point, away from Γ, VASP relaxed eleven defect structures with PBEsol, and then, with r²SCAN, the best at each charge that the defect held. A relaxation stops, often at its first step in the second functional, once it is predicted to gain under 4 meV more in the first or 8 meV in the second, and that gain is counted. One that runs out of steps may have up to 50 meV left. The size correction (after Kumagai and Oba) uses a static permittivity of 41.", "VASP then ran HSE06 on three of the defect's structures and on the perfect cell, with the atoms held. Those are the states that were stable in r²SCAN or might become so, and the hybrid hasn't tested any other charge. The valence-band top is the perfect cell's highest level, moved by r²SCAN's step from its k-point to the true top, and the gap of 1.3 eV is HSE06's by our DFT code. These values leave out spin–orbit coupling, which hardly changes the ground state's gap.", "This method can miss carriers that trap themselves on low-spin Co in its oxides, so it may miss one on Fe here, and a shallow level may in truth be deep.", "Only its likeliest places were calculated, so a lower one may have been missed. Only the nearest neighbours are listed, so longer bonds may be left out.", "HSE06 may make the gap of a non-magnetic compound of Fe far too wide, as it does pyrite's by over 1 eV, so levels may lie nearer one edge or both than is given."], "caution": "Some of these results are doubtful; see the notes after them.", "structure": {"cell": {"a": 5.925}, "sites": [["Nb", "4a", 0, 0, 0], ["Fe", "4c", 0.25, 0.25, 0.25], ["Sb", "4b", 0.5, 0.5, 0.5]], "relaxed_in": "r²SCAN", "starting_structure": "a calculated one from the Materials Project"}, "values": {"host_band_gap_eV": 1.26}, "ground_state": {"method": "r²SCAN", "program": "our DFT code", "energy_above_hull_meV_per_atom": 0, "magnetic_order": "none"}, "notes_on_the_results": {"notes": ["In a hybrid, at least one of this crystal's defects came out stable throughout the gap with its spin spread over many atoms. So the host's own atoms probably take moments in any cell that has spin, which then lies far too low beside those that were run without it. No charge or level here is settled.", "As the Fermi level rises through the gap, the defect's charge seems to go from +1 to 0. (+1/0) came out shallow: no deeper state of its electron was found, and a hydrogen-like model with a calculated band mass of 0.33 free-electron masses binds it by under 0.01 eV. No negative state was found to be stable in the gap (though the crossing (+1/−1) lies only 0.05 eV inside the conduction band).", "Counting from the valence-band top, the study from r²SCAN's energies, in the same gap, has (+1/0) shallow, under 0.01 eV from the conduction-band bottom by a hydrogen-like model.", "At a charge of +1, it has 1 Fe at 1.54 Å.", "In HSE06 some of the charge is in a band at a charge of 0, so that state is left out.", "These further numbers aren't settled. A state at a charge of 0 isn't counted, since some of the charge is in a band. If it is counted, then by HSE06's own states, at +1, 0 and −1, (+1/0) lies 0.23 eV above the valence-band top. The energy of so spread an electron depends on the cell. At its one k-point, the perfect crystal's lowest empty level lies 0.45 eV above the conduction-band bottom, and the electron gains up to 0.16 eV by exchange with itself.", "The remaining notes are on the crystal's structure and ground state.", "Without spin–orbit coupling, a narrow gap in r²SCAN of a compound of Sb, Te, Hg or Tl can be too wide as well as too narrow."]}, "run_times": {"this_property": ["Our DFT code, r²SCAN single point (3 atoms, 6×6×6 k-mesh): 4 s on 4 vCPUs (AMD EPYC).", "Our DFT code, HSE06 single point with band energies (3 atoms, 7×7×7 k-mesh, bands at 4 k-points): 35 s on 16 vCPUs (AMD EPYC).", "Our DFT code, r²SCAN single point with band energies (3 atoms, 7×7×7 k-mesh, bands at 4 k-points): 4 s on 4 vCPUs (AMD EPYC).", "Our DFT code, r²SCAN DFPT Γ-point phonons, permittivity and Born charges with their ground state (3 atoms, 432 k-points, further k-points of its own for the field's response): 15 s on 4 vCPUs (AMD EPYC).", "pydefect, finite-size charge corrections, 13 runs: 2 to 3 s each on 4 vCPUs, summing to 29 s.", "Its runs, timed or not, include those on the perfect crystal, and the semilocal search for the defect's structures."]}}